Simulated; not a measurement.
{"fragment": "Zr(MeCp)", "formula": "ZrC6H7", "abbreviations": {"MeCp": "methylcyclopentadienyl, C6H7"}, "face": "D0₂₃-ZrAl₃(110)", "about": "Part of a network of reactions for the thermal atomic layer deposition of ZrAl3 on itself. The slab was cut from the crystal at rev-vdW-DF2's lattice (a = 4.007, c = 17.296 Å), and is 8.6 Å thick, with its lowest 57% of atoms held and Al outermost. In rev-vdW-DF2 it had the lowest surface energy of 26 endings of 5 low-index faces that aren't polar, each in its smallest cell, at chemical potentials midway between those of the film's equilibria with its two neighbouring solids. In rev-vdW-DF2's tests of this slab with Cl, CO and an adatom, a finer k-mesh than the energies' moved an energy of adsorption by up to 0.03 eV (1.9%), a wider cell (where the site was the same) by 0.01 eV (0.7%), and more held layers by 0.05 eV (3.6%), where the percentages are of those energies' mean size. The film is taken to be this form of the crystal, though it may grow in another, or be amorphous.", "method": "Plane-wave PAW DFT. rev-vdW-DF2 made the structures and vibrations, from starts that learned potentials proposed, and r²SCAN+rVV10, optB88-vdW and RPBE are single points on those structures. optB88-vdW is close kin to rev-vdW-DF2, so their agreement shows little, and RPBE has no dispersion, so it binds large fragments too weakly. A star marks what is adsorbed. Each fragment is alone in its cell on a clean face, where a film that grows is crowded and rough. Energies are electronic, with no zero-point energy unless they say so. The slab is Al66Zr18, with its lowest 48 atoms held, in a cell of 1.47 nm² by 27.5 Å, with a dipole correction. Its k-mesh is 2×2 shifted for structures and 3×3 shifted for energies, which are extrapolated from a Gaussian smearing of 0.2 eV. Each energy had a search for lower electronic states. rev-vdW-DF2's also tested for a magnet, and the other methods have spin only where it found one. Free molecules and solids were relaxed in rev-vdW-DF2 too, in cells and meshes of their own, and each method has one cutoff for them and the slab. Atoms count as bonded within 1.22 times the sum of their covalent radii plus 0.1 Å, and hollows of different stacking aren't told apart. Wavenumbers are with the slab held still, so by the reduced mass the stretch of a bond to one of its atoms is too low, by up to about half where that atom is much the lighter.", "search": "The learned potential PET-MAD relaxed 112 starts, which were made by docking it at random sites. It then tried 96 changes to the lowest. Another learned potential relaxed 144 more starts. DFT relaxed 5 of the proposed structures.", "known_errors": ["Against 9 binding energies of H, O and small molecules on Ru, Rh and Ir, derived from measurements, the mean absolute error was 0.33 eV (29% of the mean size) in rev-vdW-DF2, 0.49 (43%) in r²SCAN+rVV10, 0.33 (29%) in optB88-vdW and 0.29 (25%) in RPBE. In rev-vdW-DF2, all of them were too strong. RPBE's error is mostly that of NH₃ and two alkanes, which it binds too weakly or not at all. In rev-vdW-DF2, 7 differences between them of over 0.2 eV (0.61 on average) were 25% off, and 100% had the right sign. So rev-vdW-DF2 missed our pass mark (0.2 eV and 25%, with differences under 50% off and 85% right in sign). Trends between faces are barely tested. No measured case had a halogen, a precursor or a large ligand, or was on Mo or a compound.", "In all 26 whole reactions that were checked against tabulated enthalpies (of metal halides, carbonyls and RuO₄), all four methods put the way from the gaseous precursor to the film too far uphill, by a mean 1.6 to 1.9 eV a molecule (47% to 57% of the mean size). Their spread doesn't show this error, and how it's shared among the steps is unknown.", "A random 75 early fragments were searched again, about three times as hard and from another seed. In rev-vdW-DF2 that found a state over 0.1 eV lower (3% of a mean formation energy) in 6 of them, by at most 0.8 eV. The larger ones among them had had about 50 to 65 starts on PET-MAD, where later ones have 112."], "first_starts_that_became_something_else_on_PET-MAD": {"ZrH(cyclo[C(CH3)CHCCHCH])*": 3, "ZrH(cyclo[C(CH3)CCHCHCH])*": 1}, "formation_energy_eV": {"reaction": "Zr(solid) + 6 CH4(g) → Zr(MeCp)* + 8.5 H2(g)", "rev-vdW-DF2": 3.88, "r²SCAN+rVV10": 4.48, "optB88-vdW": 3.84, "RPBE": 5.15, "range": "1.31 eV, 30% of their mean size (0.64 eV without RPBE)", "signs": "agree"}, "in_rev-vdW-DF2": {"bonded": "Zr to 5 Al", "bonds_to_the_slab_Å": {"Zr1–Al(s)": [2.78, 2.86, 2.87, 2.91, 2.92]}, "own_bonds_Å": {"Zr1–C6": 2.54, "C2–C6": 1.5, "Zr1–C7": 2.5, "C6–C7": 1.42, "Zr1–C9": 2.47, "C7–C9": 1.43, "Zr1–C11": 2.47, "C9–C11": 1.43, "Zr1–C13": 2.5, "C6–C13": 1.42, "C11–C13": 1.43}, "bader_charge_e": 0.65, "bader_charges_e": {"Zr1": 1.2, "C2": 0.04, "C6": -0.12, "C7": -0.16, "C9": -0.17, "C11": -0.17, "C13": -0.16}, "work_function_eV": {"clean": 4.21, "with_it": 4.06}, "largest_move_of_a_slab_atom_Å": 0.41, "wavenumbers_cm-1": "26 39 44 95 113 118 151 171 304 322 324 366 597 606 623 750 759 815 827 846 920 962 1011 1016 1028 1049 1219 1220 1343 1358 1366 1383 1427 1440 1475 2929 2986 3010 3125 3130 3139 3151", "poses_and_their_eV_above_it_on_the_structures_mesh": [["Zr to 5 Al", 0.0], ["Zr to 5 Al", 0.02]], "structure_Å": "Zr1 0.00 0.00 1.25; C2 1.81 2.19 3.45; H3 2.75 1.92 2.94; H4 1.42 3.10 2.97; H5 2.06 2.44 4.50; C6 0.82 1.07 3.41; C7 -0.60 1.20 3.37; H8 -1.14 2.14 3.33; C9 -1.17 -0.10 3.42; H10 -2.24 -0.33 3.43; C11 -0.11 -1.05 3.48; H12 -0.22 -2.13 3.57; C13 1.12 -0.32 3.47; H14 2.11 -0.75 3.54; Al(s) 0.03 -0.05 -1.52; Al(s) 0.57 -2.58 0.12; Al(s) 2.57 -0.54 0.11; Al(s) -0.51 2.48 -0.19; Al(s) -2.51 0.45 -0.18"}, "run_times": ["a search for a fragment's poses with the learned potential PET-MAD (98 atoms): 733 s on 16 vCPUs (AMD EPYC).", "relaxations with a learned potential, and not DFT (98 atoms): 19 s on one shared H100.", "rev-vdW-DF2 relaxation of a slab, 6 runs (84 to 98 atoms): 34 to 530 s each on 16 vCPUs (AMD EPYC, Intel Xeon).", "rev-vdW-DF2 single point on a slab, with a search for lower electronic states, 3 runs (84 to 98 atoms): 20 to 492 s each on 16 vCPUs (AMD EPYC, Intel Xeon).", "r²SCAN+rVV10 single point on a slab, with a search for lower electronic states, 2 runs (84 to 98 atoms): 112 to 148 s each on 16 vCPUs (AMD EPYC).", "optB88-vdW single point on a slab, with a search for lower electronic states, 2 runs (84 to 98 atoms): 71 to 94 s each on 16 vCPUs (AMD EPYC, Intel Xeon).", "RPBE single point on a slab, with a search for lower electronic states, 2 runs (84 to 98 atoms): 30 s each on 16 vCPUs (AMD EPYC).", "rev-vdW-DF2 force constants of an adsorbate by finite differences in the DFT code, 3 runs (98 atoms): 788 to 1,712 s each on 16 vCPUs (Intel Xeon)."]}